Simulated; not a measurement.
{"material": "amorphous Ge₄₇Se₃₁Te₂₂", "family": "infrared chalcogenide glasses", "design": {"base": "Ge", "second": "Se", "second_percent": 31, "third": "Te", "third_percent": 22, "fourth": null, "fourth_percent": 0}, "nominal_atomic_percent": {"Ge": 47.0, "Se": 31.0, "Te": 22.0}, "method": "One cell of this glass, which learned potentials quenched from the melt and DFT then relaxed. One cell's values scatter about the glass's. The melts were cooled under a load, which was chosen to bring six trial glasses near their measured densities. So fast a quench leaves more disorder than a real glass has, and the composition may really crystallise or unmix. VASP then calculated the cells in r²SCAN+rVV10 at one k-point, without spin. A cell counts as relaxed if no force is over 0.15 eV/Å. A learned potential proposes how the ions follow a strain or a field, and directions in which it slides are pinned. That can leave one cell's modulus a fifth too high. The moduli are Voigt's averages, an upper bound. Neighbours are counted within 0.4 Å of the sum of their covalent radii but not across four-membered rings, and their means are over the atoms. The mean bond length averages each kind of bond's median. The formation energy is from the elements' crystals and molecules, whose runs had their own cutoff and k-meshes, with no correction. The electrons' responses are plain r²SCAN's. The spectrum is of independent electrons on a finer mesh, with the empty bands raised by HSE06's shift. Tauc's line is fitted where α is 100,000 to 400,000 per cm. The index is at 1550 nm, from that spectrum alone. The index leaves out the defects' absorption, below the Tauc gap or under 0.25 eV in r²SCAN. A nearly gapless cell's index can be a fifth from the others'.", "check_against_measurements": {"summary": "Against measurements on chalcogenide films and glasses, this method's mean error, and its root-mean-square error in a change, were: density 3% low and 4% (32 cases, and 1 with no value); Young's modulus 14% low and 20% (32 cases); index 7% high and 11% (18 cases); dielectric constant κ 4% high and 24% (8 cases, and 2 with no value); Tauc gap 22% low and 29% (27 cases). Over amorphous materials of all sorts, they were 1% high and 2% for 50 bond lengths, and 1% high and 13% for 53 coordination numbers. Between like materials the Tauc gap did no better than predicting no change. There were too few cases to judge dielectric constant κ. No formation energy or thermal conductivity was compared.", "properties": {"density": {"bar": "met", "least_change_taken_as_resolved": "10%"}, "Young's modulus": {"bar": "missed, with an error in a change of 20%, against a bar of 13% and 44% for predicting no change", "least_change_taken_as_resolved": "22%"}, "refractive index": {"bar": "missed, with an error in a change of 11%, against a bar of 3.5% and 22% for predicting no change", "least_change_taken_as_resolved": "13%"}, "mean bond length": {"bar": "missed, with an error in a change of 2.7% among films, against a bar of 2% and 22% for predicting no change", "least_change_taken_as_resolved": "4%"}, "mean coordination number": {"bar": "missed, with an error in a change of 13% (15% among films), against a bar of 10% and 69% for predicting no change", "least_change_taken_as_resolved": "17%"}}, "failed": {"Tauc gap, between like materials": "an error in a change of 29%, against a bar of 9% and 24% for predicting no change"}}, "atoms_in_the_cell": {"Ge": 47, "Se": 31, "Te": 22}, "density_g_per_cm3": 5.113, "youngs_modulus_gpa": 31.435, "mean_coordination": 2.9, "mean_bond_length_angstrom": 2.56, "formation_energy_ev_per_atom": -0.062, "static_dielectric_constant": 25.658, "refractive_index": 3.933, "tauc_gap_ev": 0.717, "bulk_modulus_gpa": 24.022, "shear_modulus_gpa": 12.261, "electronic_dielectric_constant": 13.087, "hse06_gap_between_levels_at_gamma_ev": 0.726, "failures": [], "structure_from_the_learned_potential": {"cubic_cell_side_angstrom": 14.122, "positions_angstrom": {"Ge": [[4.264, 11.972, 0.509], [4.613, 10.024, 8.382], [6.291, 0.636, 13.03], [6.519, 6.636, 4.302], [3.204, 1.177, 5.633], [9.78, 0.97, 3.012], [0.731, 3.375, 5.774], [11.497, 0.386, 5.957], [1.582, 11.611, 5.889], [9.111, 11.794, 6.944], [3.654, 4.196, 13.085], [8.912, 8.121, 7.267], [12.407, 9.495, 7.66], [3.657, 12.936, 6.246], [12.168, 2.894, 1.177], [9.664, 13.411, 13.236], [5.324, 7.804, 11.06], [12.507, 0.201, 10.574], [11.385, 4.625, 7.074], [0.803, 9.236, 1.619], [1.291, 4.394, 2.726], [6.261, 5.279, 9.468], [3.802, 4.22, 3.581], [6.653, 11.013, 6.912], [0.742, 11.872, 1.91], [1.668, 11.786, 9.817], [10.462, 4.655, 3.735], [11.378, 8.257, 0.016], [8.776, 1.13, 10.064], [8.097, 5.854, 7.932], [8.431, 5.731, 0.534], [11.193, 11.529, 13.125], [13.031, 5.676, 8.707], [2.486, 0.81, 1.623], [12.589, 10.414, 5.167], [2.161, 4.81, 9.913], [8.682, 13.446, 1.434], [10.794, 9.451, 2.224], [6.14, 10.505, 1.387], [0.926, 12.692, 12.139], [10.181, 7.068, 10.592], [5.743, 2.983, 10.271], [4.271, 7.207, 1.489], [0.688, 8.593, 7.504], [4.665, 8.267, 13.395], [0.083, 5.569, 13.022], [5.276, 4.029, 6.684]], "Se": [[6.893, 9.085, 13.778], [12.712, 11.862, 11.292], [14.038, 12.348, 4.268], [11.86, 11.642, 1.246], [8.074, 11.358, 2.491], [4.985, 9.015, 2.945], [7.709, 4.786, 5.84], [6.571, 0.434, 1.254], [9.84, 4.712, 9.125], [10.065, 9.535, 12.537], [4.378, 6.695, 9.113], [0.991, 6.161, 7.541], [6.014, 9.934, 10.381], [10.443, 11.548, 4.888], [5.579, 12.22, 5.088], [4.065, 5.841, 5.394], [3.453, 2.662, 10.981], [12.12, 1.186, 3.135], [2.104, 9.322, 5.648], [2.371, 6.158, 12.086], [2.033, 6.792, 2.197], [2.577, 2.651, 7.369], [0.693, 0.764, 11.141], [0.376, 14.0, 0.834], [12.533, 7.666, 9.952], [7.388, 8.965, 5.646], [12.943, 8.772, 3.291], [6.947, 2.819, 12.366], [3.148, 12.434, 2.576], [1.339, 1.32, 4.192], [7.121, 6.27, 11.493]], "Te": [[3.782, 14.024, 12.941], [2.891, 10.158, 13.345], [5.382, 2.203, 4.577], [12.692, 5.35, 2.352], [0.018, 12.343, 7.841], [1.981, 9.17, 9.749], [5.692, 5.028, 1.846], [12.863, 2.296, 7.422], [4.029, 12.722, 8.852], [8.93, 1.118, 5.413], [13.662, 4.008, 10.7], [13.823, 8.662, 13.339], [11.139, 7.583, 6.071], [10.819, 5.878, 13.104], [7.678, 13.074, 11.526], [9.144, 6.903, 2.835], [9.38, 3.196, 1.532], [9.505, 10.02, 8.899], [6.574, 1.381, 8.44], [1.368, 3.239, 0.233], [10.395, 13.593, 8.475], [11.057, 1.347, 12.607]]}}, "structure_relaxed_by_dft": {"cubic_cell_side_angstrom": 14.121, "positions_angstrom": {"Ge": [[4.361, 12.011, 0.457], [4.65, 10.084, 8.543], [6.29, 0.618, 12.973], [6.48, 6.658, 4.471], [3.386, 1.084, 5.699], [9.671, 1.018, 3.022], [1.164, 3.475, 5.495], [11.649, 0.316, 5.682], [1.649, 11.591, 5.875], [9.173, 11.792, 7.022], [3.474, 4.593, 12.916], [8.929, 8.11, 7.399], [12.518, 9.585, 7.584], [3.723, 12.868, 6.309], [12.123, 2.687, 1.16], [9.695, 13.457, 13.285], [5.316, 7.758, 11.084], [12.641, 0.394, 10.542], [11.276, 4.539, 7.015], [0.844, 9.253, 1.833], [1.089, 4.509, 2.517], [6.146, 5.205, 9.333], [3.653, 4.236, 3.937], [6.7, 11.038, 7.062], [0.742, 12.083, 1.517], [1.601, 11.724, 9.852], [10.348, 4.796, 3.693], [11.457, 8.181, 0.094], [8.761, 1.117, 10.065], [8.114, 5.827, 7.997], [7.953, 6.312, 0.458], [11.203, 11.556, 13.131], [12.989, 5.52, 8.61], [2.683, 0.991, 1.795], [12.631, 10.419, 5.139], [2.163, 4.633, 9.6], [8.649, 13.468, 1.465], [10.839, 9.452, 2.236], [6.147, 10.463, 1.395], [0.762, 12.451, 12.185], [10.216, 6.99, 10.567], [5.668, 2.96, 10.303], [4.183, 7.185, 1.603], [0.737, 8.6, 7.478], [4.534, 8.114, 13.433], [13.829, 5.573, 12.4], [5.436, 3.953, 6.775]], "Se": [[6.859, 8.838, 13.874], [12.581, 11.938, 11.197], [14.121, 12.224, 4.211], [12.075, 11.652, 1.183], [8.08, 11.315, 2.477], [4.901, 9.097, 2.966], [7.812, 4.824, 5.826], [6.528, 0.407, 1.199], [9.81, 4.655, 9.264], [10.113, 9.521, 12.655], [4.386, 6.828, 9.09], [0.942, 6.17, 7.439], [5.925, 9.984, 10.642], [10.435, 11.469, 4.882], [5.632, 12.118, 5.153], [4.206, 5.894, 5.686], [3.423, 2.719, 11.102], [12.023, 0.826, 3.017], [2.254, 9.303, 5.702], [2.044, 6.228, 11.587], [2.007, 6.931, 2.593], [2.826, 2.622, 7.397], [0.789, 0.625, 11.431], [0.472, 0.323, 0.996], [12.674, 7.309, 10.186], [7.356, 8.963, 5.812], [12.929, 8.662, 3.407], [6.926, 2.831, 12.37], [3.238, 12.633, 2.501], [1.516, 1.219, 4.236], [7.095, 6.217, 11.382]], "Te": [[3.804, 14.015, 12.872], [2.898, 10.142, 13.409], [5.5, 2.187, 4.61], [12.613, 5.319, 2.116], [0.026, 12.259, 7.809], [1.934, 9.142, 9.795], [5.537, 4.984, 2.021], [13.142, 2.366, 6.851], [3.947, 12.773, 8.959], [9.062, 1.175, 5.496], [13.796, 3.62, 10.303], [13.977, 8.46, 13.557], [11.11, 7.457, 6.15], [10.491, 5.913, 13.156], [7.717, 13.033, 11.549], [9.047, 7.054, 2.801], [9.369, 3.214, 1.57], [9.487, 10.03, 9.009], [6.54, 1.351, 8.471], [1.179, 3.616, 14.048], [10.384, 13.704, 8.441], [11.014, 1.428, 12.602]]}}, "run_times": ["melt and quench on a learned NEP in LAMMPS, and an anneal on PET-MAD-S 1.6, 6 runs (100 atoms): 724 to 1,410 s each on 4 vCPUs (AMD EPYC, Intel Xeon).", "r²SCAN+rVV10 relaxation in VASP, 6 runs (100 atoms): 680 to 1,729 s each on 16 vCPUs (AMD EPYC, Intel Xeon).", "r²SCAN response to a field in VASP, 4 runs (100 atoms): 1,734 to 3,363 s each on 16 vCPUs (AMD EPYC, Intel Xeon).", "r²SCAN+rVV10 force constants in VASP, 4 runs (100 atoms): 454 to 689 s each on 16 vCPUs (AMD EPYC).", "r²SCAN+rVV10 elastic constants in VASP, 6 runs (100 atoms): 658 to 1,295 s each on 16 vCPUs (AMD EPYC, Intel Xeon).", "HSE06 levels in VASP, 4 runs (100 atoms): 156 to 221 s each on 16 vCPUs (AMD EPYC, Intel Xeon).", "r²SCAN optical spectrum in VASP, 4 runs (100 atoms): 342 to 605 s each on 16 vCPUs (AMD EPYC, Intel Xeon)."]}